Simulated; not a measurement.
{"formula": "Zn(NH3)CO3", "space_group": "Pna2_1", "property": "point defect", "of": {"defect": "Li on Zn's site"}, "method": {"name": "HSE06 supercell at one k-point, with the atoms held where r²SCAN+rVV10 left them after a search in PBEsol, and corrected for its size", "program": "VASP 6.6.1, with our DFT code for the band gap and the permittivities, and pydefect 0.10.1 for the correction", "known_error": "Only two deep acceptors' levels were checked, which were 0.06 and 0.13 eV deeper than measured; it binds localised holes less deeply than our study in r²SCAN, by up to 2 eV in the widest gaps."}, "notes": ["Charges from +1 to −1 were calculated, in a supercell of 72 atoms whose images lie 9.2 Å apart. There, at one mean-value k-point, away from Γ, VASP relaxed eight defect structures with PBEsol, and then, with r²SCAN+rVV10, the best at each charge that the defect held. A relaxation stops, often at its first step in the second functional, once it is predicted to gain under 4 meV more in the first or 8 meV in the second, and that gain is counted. One that runs out of steps may have up to 50 meV left. The size correction (after Kumagai and Oba) uses a static permittivity of 4.5 to 5.2 by axis.", "Only the nearest neighbours are listed, so longer bonds may be left out.", "The remaining notes are on the crystal's structure and ground state.", "The gap in r²SCAN+rVV10 is typically 20 to 30% too narrow, by our tests."], "caution": "Some of these results are doubtful; see the notes after them.", "structure": {"cell": {"a": 9.197, "b": 7.544, "c": 5.256}, "sites": [["Zn", "4a", 0.1426, 0.1825, 0], ["C", "4a", 0.122, 0.8616, 0.2578], ["O", "4a", 0.0148, 0.1065, 0.7241], ["O", "4a", 0.1606, 0.7188, 0.3731], ["O", "4a", 0.218, 0.9687, 0.1745], ["N", "4a", 0.0607, 0.3455, 0.2605], ["H", "4a", 0.0446, 0.6304, 0.7112], ["H", "4a", 0.0612, 0.2818, 0.4321], ["H", "4a", 0.11, 0.4654, 0.2861]], "relaxed_in": "r²SCAN+rVV10", "starting_structure": "a calculated one from the Materials Project"}, "values": {"host_band_gap_eV": 5.8, "stable_charges": [0, -1], "further_charges_may_be_stable": true, "transition_levels": [{"charges": "0/-1", "above_valence_band_eV": 1.04, "below_conduction_band_eV": 4.77}]}, "ground_state": {"method": "r²SCAN+rVV10", "program": "our DFT code", "energy_above_hull_meV_per_atom": 3, "magnetic_order": "none"}, "notes_on_the_results": {"notes": ["VASP then ran HSE06 on two of the defect's structures and on the perfect cell, with the atoms held. Those are the states that were stable in r²SCAN or might become so, and the hybrid hasn't tested any other charge. The valence-band top is the perfect cell's highest level, moved by r²SCAN's step from its k-point to the true top, and the gap of 5.8 eV is HSE06's by our DFT code.", "As the Fermi level rises through the gap, the defect's charge goes from 0 to −1. (0/−1) lies 1.04 eV above the valence-band top and 4.77 eV below the conduction-band bottom. No positive state was found to be stable in the gap (but no starting structure put a second hole into the first one's distortion).", "Counting from the valence-band top, the study from r²SCAN+rVV10's energies, in the same gap, has (0/−1) at 2.16 eV. That study's energy at a charge of 0 isn't plain r²SCAN's, whose self-interaction tends to spread a carrier. The trapped hole's energy is taken from its orbital, as calculated in the same structure without that carrier.", "At a charge of −1, it has 3 O at 1.90 to 1.96 Å and 1 N at 2.06 Å, where Zn had 3 O at 1.95 to 1.98 Å and 1 N at 1.99 Å. At a charge of 0, with one unpaired electron and 87% of the atoms' spin on one N, it has 3 O at 1.82 to 1.86 Å, where Zn had 3 O at 1.95 to 1.98 Å and 1 N at 1.99 Å (of which 1 N is now 2.95 Å away), and lies 0.9 Å off the site.", "With self-interaction taken out, the study in r²SCAN traps a hole 2.16 eV from the valence-band top, at a charge of 0. Methods can differ by half an eV or more on such a carrier, even on one structure.", "HSE06 often makes so wide a gap too narrow, by a few tenths of an eV or, in the widest, by over 2 eV, so levels may lie further from one edge or both than is given, and one just inside the true gap may be missed."]}, "run_times": {"this_property": ["Our DFT code, r²SCAN single point (36 atoms, 45 k-points): 16 s on 4 vCPUs (AMD EPYC).", "Our DFT code, r²SCAN single point (36 atoms, 120 k-points): 16 s on 16 vCPUs (AMD EPYC).", "Our DFT code, r²SCAN single point with band energies (36 atoms, 45 k-points, bands at 54 k-points): 19 s on 16 vCPUs (AMD EPYC).", "Our DFT code, r²SCAN single point with band energies (36 atoms, 45 k-points, bands at 4 k-points): 25 s on 4 vCPUs (AMD EPYC).", "Our DFT code, HSE06 single point (36 atoms, 18 k-points): 58 s on 16 vCPUs (AMD EPYC).", "Our DFT code, r²SCAN single point with band energies (36 atoms, 64 k-points, bands at 4 k-points): 11 s on 16 vCPUs (AMD EPYC).", "Our DFT code, r²SCAN DFPT Γ-point phonons, permittivity and Born charges with their ground state (36 atoms, 45 k-points, further k-points of its own for the field's response): 84 s on 16 vCPUs (AMD EPYC).", "pydefect, finite-size charge corrections, 18 runs: 2 to 6 s each on 4 vCPUs, summing to 51 s.", "Its runs, timed or not, include those on the perfect crystal, and the semilocal search for the defect's structures."]}}